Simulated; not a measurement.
{"formula": "Mg3Pt2Ag", "space_group": "P4/mmm", "property": "relaxed structure and formation energy", "method": {"name": "r²SCAN", "program": "our DFT code", "known_error": "On alloys and other crystals with few anions or none in our tests, it missed measured formation enthalpies by 0.05 eV per atom and volumes by 1.5% on average. Its competing phases and elements may have used any of our builds. Put on one zero, their energies agreed within 0.13 meV per atom in nine of ten, but about one magnetic run in fifty ended in another state."}, "notes": ["A learned potential took the relaxation's first steps, and DFT finished it. No distortion of lower symmetry was looked for, except any that an order of spins or orbitals brings, so the crystal may be unstable against one.", "The values with spin–orbit coupling rest on a further run, with no atom moved. All the others leave it out. In our tests on six compounds, our DFT code and VASP differed by 0.01 eV per atom on average in the coupling's effect on the formation energy.", "The hull is built from a list of measured and predicted phases of these elements, in the same method. Most of those were relaxed by a learned potential and then loosely by DFT, which in a few left the potential's cell as it was.", "In our tests the cohesive energies of 22 transition metals missed by 0.4 eV per atom on average, and a compound carries its elements' errors in proportion.", "The states at the Fermi level are averaged over about 0.1 eV.", "A label such as Mg1 counts that element's sites, in the structure's order.", "The formation energy is relative to hcp Mg, fcc Pt and fcc Ag.", "Our list of phases has no other structure of this formula, so none was compared."], "values": {"formation_energy_eV_per_atom": -0.675, "energy_above_hull_meV_per_atom": 17, "cohesive_energy_eV_per_atom": 3.9, "band_gap_eV": 0.0, "states_at_fermi_level_per_eV_per_atom": 0.26, "unenhanced_sommerfeld_coefficient_mJ_per_K2_per_mol_of_atoms": 0.61, "density_g_per_cm3": 9.68, "volume_Å3_per_atom": 16.32, "magnetic_order": "none", "formation_energy_with_spin_orbit_eV_per_atom": -0.649, "band_gap_with_spin_orbit_eV": 0.0, "states_at_fermi_level_with_spin_orbit_per_eV_per_atom": 0.25, "dimensions_of_bonding": 3, "is_polar": false, "nearest_neighbours_Å": {"Mg–Pt": 2.7, "Mg–Ag": 2.91}, "neighbours": {"Mg1": "8 Pt at 2.74 Å and 4 Mg at 3.03 Å", "Mg2": "4 Pt at 2.70 Å, 4 Ag at 2.91 Å and 4 Mg at 3.03 Å", "Pt": "8 Mg (4 at 2.70 and 4 at 2.74 Å) and 4 Pt at 3.03 Å", "Ag": "8 Mg at 2.91 Å and 4 Ag at 3.03 Å [cuboctahedron]"}, "shortest_distances_of_other_pairs_Å": {"Pt–Ag": 3.62}, "lowest_mixture_of_other_formulas": [{"formula": "Mg2PtAg", "space_group": "Fm-3m", "share_of_atoms": 0.667, "formation_energy_eV_per_atom": -0.583, "structure_is_from": "the Materials Project"}, {"formula": "MgPt", "space_group": "P4/mmm", "share_of_atoms": 0.333, "formation_energy_eV_per_atom": -0.912, "structure_is_by_analogy": true}], "energy_above_that_mixture_meV_per_atom": 17}, "structure": {"cell": {"a": 3.031, "c": 10.663}, "sites": [["Mg", "1a", 0, 0, 0], ["Mg", "2g", 0, 0, 0.3148], ["Pt", "2h", 0.5, 0.5, 0.16], ["Ag", "1d", 0.5, 0.5, 0.5]], "relaxed_in": "r²SCAN", "before_relaxation": {"source": "a calculated one from the Alexandria database", "space_group": "P4/mmm", "cell": {"a": 3.038, "c": 10.922}, "sites": [["Mg", "1a", 0, 0, 0], ["Mg", "2g", 0, 0, 0.3153], ["Pt", "2h", 0.5, 0.5, 0.1605], ["Ag", "1d", 0.5, 0.5, 0.5]]}}, "notes_on_the_results": {"notes": ["No lower state came from starting with parallel spins."]}, "run_times": {"relaxation_and_ground_state": ["The learned potential PET-MAD, first guess at the structure, which DFT may not use (6 atoms): 10 s on 4 vCPUs (Intel Xeon).", "Our DFT code, r²SCAN single point, 5 runs (6 atoms): from 8 s (324 k-points, light settings) to 15 s (864 k-points) on 4 vCPUs (Intel Xeon), summing to 58 s.", "Our DFT code, r²SCAN relaxation (6 atoms, 392 k-points, 8 steps): 15 s on 4 vCPUs (AMD EPYC).", "Our DFT code, r²SCAN relaxation (6 atoms, 864 k-points, 7 steps): 7 s on 16 vCPUs (AMD EPYC).", "Our DFT code, r²SCAN single point with band energies (6 atoms, 486 k-points, bands at 207 k-points): 18 s on 4 vCPUs (Intel Xeon).", "Our DFT code, r²SCAN single point with density of states (6 atoms, 200 k-points, 1,600-point k-mesh for the density of states): 19 s on 4 vCPUs (Intel Xeon).", "Our DFT code, r²SCAN+SOC single point with density of states (6 atoms, 200 k-points, 1,600-point k-mesh for the density of states): 12 s on 16 vCPUs (AMD EPYC).", "Together these used 13 vCPU-minutes."]}}